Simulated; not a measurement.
{"series": "Ions by the loss of F from ZrF4L (L neutral), in the gas", "what_changes": "the ligand L", "about": "These values are gathered from the members' own records, and the series may have further members that aren't given here. A pair of members is compared in the methods that have both. The methods disagree on it if two put it in opposite orders, each by more than any stated margin, and it's otherwise too close to tell if one is within that margin. Signs are counted likewise. A percentage is null where the mean size is within the margin. Agreement between methods doesn't show that they're right.", "quantities": [{"quantity": "the threshold at 0 K of dissociative attachment, with the electron on what is lost, in eV"}, {"quantity": "the threshold at 0 K of dissociative ionisation, in eV", "methods_and_checks": ["A threshold is the least energy that an electron has to bring for the parts at rest, with no barrier or resonance calculated, and a negative one means that the step gives out energy. Single points in PySCF, in a triple-zeta basis with diffuse functions (quadruple zeta for CCSD(T)), on ωB97X-D3(BJ) structures, with a shared spin–orbit shift and, unless the value is vertical, zero-point energy. A member may never have been made. Each ion has the lowest form that any start reached. Other isomers weren't searched for, and may lie lower. The check that follows covers only the members that are marked as within it. On 16 measured thresholds of dissociative ionisation (of halomethanes, three hydrides and three carbonyls), ωB97M-V is off by a mean of 0.25 eV (2.1%), which passes the limit of 3% that was set beforehand, as do its trends."], "members": [{"member": "e⁻ + ZrF4(C2H4) → ZrF3(C2H4)⁺ + F + 2 e⁻ (L = C2H4, ethylene)", "ωB97M-V": 13.09, "PBE0-D3(BJ)": 12.93, "r²SCAN-D4": 13.07, "B2GP-PLYP-D3(BJ)": 13.08, "CCSD(T)": 13.16}, {"member": "e⁻ + ZrF4(CO) → ZrF3(CO)⁺ + F + 2 e⁻ (L = CO, carbonyl)", "ωB97M-V": 13.64, "PBE0-D3(BJ)": 13.48, "r²SCAN-D4": 13.59, "B2GP-PLYP-D3(BJ)": 13.6, "CCSD(T)": 13.67}, {"member": "e⁻ + ZrF4(PH3) → ZrF3(PH3)⁺ + F + 2 e⁻ (L = PH3, phosphine)", "ωB97M-V": 12.92, "PBE0-D3(BJ)": 12.73, "r²SCAN-D4": 12.88, "B2GP-PLYP-D3(BJ)": 12.87, "CCSD(T)": 12.96}, {"member": "e⁻ + ZrF4(PMe3) → ZrF3(PMe3)⁺ + F + 2 e⁻ (L = PMe3, trimethylphosphine)", "ωB97M-V": 12.19, "PBE0-D3(BJ)": 11.96, "r²SCAN-D4": 12.11, "B2GP-PLYP-D3(BJ)": 12.14}, {"member": "e⁻ + ZrF4(AsH3) → ZrF3(AsH3)⁺ + F + 2 e⁻ (L = AsH3, arsine)", "ωB97M-V": 12.97, "PBE0-D3(BJ)": 12.79, "r²SCAN-D4": 12.95, "B2GP-PLYP-D3(BJ)": 12.93, "CCSD(T)": 13.0}, {"member": "e⁻ + ZrF4(NH3) → ZrF3(NH3)⁺ + F + 2 e⁻ (L = NH3, ammine)", "ωB97M-V": 12.74, "PBE0-D3(BJ)": 12.58, "r²SCAN-D4": 12.73, "B2GP-PLYP-D3(BJ)": 12.75, "CCSD(T)": 12.82}, {"member": "e⁻ + ZrF4(NHMe2) → ZrF3(NHMe2)⁺ + F + 2 e⁻ (L = NHMe2, dimethylamine)", "ωB97M-V": 12.44, "PBE0-D3(BJ)": 12.24, "r²SCAN-D4": 12.4, "B2GP-PLYP-D3(BJ)": 12.41}, {"member": "e⁻ + ZrF4(NMe3) → ZrF3(NMe3)⁺ + F + 2 e⁻ (L = NMe3, trimethylamine)", "ωB97M-V": 12.31, "PBE0-D3(BJ)": 12.09, "r²SCAN-D4": 12.25, "B2GP-PLYP-D3(BJ)": 12.26}, {"member": "e⁻ + ZrF4(py) → ZrF3(py)⁺ + F + 2 e⁻ (L = py, pyridine)", "ωB97M-V": 12.15, "PBE0-D3(BJ)": 11.95, "r²SCAN-D4": 12.11, "B2GP-PLYP-D3(BJ)": 12.11}, {"member": "e⁻ + ZrF4(NCMe) → ZrF3(NCMe)⁺ + F + 2 e⁻ (L = NCMe, acetonitrile)", "ωB97M-V": 12.27, "PBE0-D3(BJ)": 12.1, "r²SCAN-D4": 12.23, "B2GP-PLYP-D3(BJ)": 12.29, "CCSD(T)": 12.39}, {"member": "e⁻ + ZrF4(OH2) → ZrF3(OH2)⁺ + F + 2 e⁻ (L = OH2, aqua)", "ωB97M-V": 12.97, "PBE0-D3(BJ)": 12.83, "r²SCAN-D4": 12.97, "B2GP-PLYP-D3(BJ)": 12.98, "CCSD(T)": 13.05}, {"member": "e⁻ + ZrF4(OMe2) → ZrF3(OMe2)⁺ + F + 2 e⁻ (L = OMe2, dimethyl ether)", "ωB97M-V": 12.51, "PBE0-D3(BJ)": 12.34, "r²SCAN-D4": 12.5, "B2GP-PLYP-D3(BJ)": 12.47}, {"member": "e⁻ + ZrF4(thf) → ZrF3(thf)⁺ + F + 2 e⁻ (L = thf, tetrahydrofuran)", "ωB97M-V": 12.26, "PBE0-D3(BJ)": 12.08, "r²SCAN-D4": 12.23, "B2GP-PLYP-D3(BJ)": 12.22}, {"member": "e⁻ + ZrF4(SMe2) → ZrF3(SMe2)⁺ + F + 2 e⁻ (L = SMe2, dimethyl sulfide)", "ωB97M-V": 12.58, "PBE0-D3(BJ)": 12.37, "r²SCAN-D4": 12.52, "B2GP-PLYP-D3(BJ)": 12.54}], "agreement": {"margin": 0.05, "all methods": {"on_each_member's_sign": {"agree": 14, "disagree": 0}, "on_each_pair's_order": {"agree": 83, "disagree": 0, "too_close_to_tell": 8}}, "PBE0-D3(BJ) against ωB97M-V": {"on_each_member's_sign": {"agree": 14, "disagree": 0}, "on_each_pair's_order": {"agree": 83, "disagree": 0, "too_close_to_tell": 8}, "mean_difference": -0.184, "mean_absolute_difference_as_percent_of_the_mean_size": 1.5, "mean_absolute_difference_in_changes_between_members_as_percent_of_their_mean_size": 6.2}, "r²SCAN-D4 against ωB97M-V": {"on_each_member's_sign": {"agree": 14, "disagree": 0}, "on_each_pair's_order": {"agree": 83, "disagree": 0, "too_close_to_tell": 8}, "mean_difference": -0.0357, "mean_absolute_difference_as_percent_of_the_mean_size": 0.3, "mean_absolute_difference_in_changes_between_members_as_percent_of_their_mean_size": 5.3}, "B2GP-PLYP-D3(BJ) against ωB97M-V": {"on_each_member's_sign": {"agree": 14, "disagree": 0}, "on_each_pair's_order": {"agree": 84, "disagree": 0, "too_close_to_tell": 7}, "mean_difference": -0.0279, "mean_absolute_difference_as_percent_of_the_mean_size": 0.3, "mean_absolute_difference_in_changes_between_members_as_percent_of_their_mean_size": 5.3}, "CCSD(T) against ωB97M-V": {"on_each_member's_sign": {"agree": 7, "disagree": 0}, "on_each_pair's_order": {"agree": 18, "disagree": 0, "too_close_to_tell": 3}, "mean_difference": 0.0643, "mean_absolute_difference_as_percent_of_the_mean_size": 0.5, "mean_absolute_difference_in_changes_between_members_as_percent_of_their_mean_size": 8.4}}}, {"quantity": "the threshold at 0 K of dissociative attachment, with the electron on what remains, in eV"}]}